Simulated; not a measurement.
{"formula": "BiSBr", "space_group": "Pnma", "property": "the gap in a hybrid whose exact exchange follows the crystal's screening at every distance", "method": {"name": "a range-separated dielectric-dependent hybrid, starting from the crystal as relaxed in r²SCAN+rVV10", "program": "dft", "run_in": "DD-RSH-CAM with spin–orbit coupling", "in_general": "DD-RSH-CAM (Chen et al., 2018, Phys. Rev. Materials 2, 073803) has full exact exchange at short range, and at long range a share 1/ε∞, by r²SCAN. Elements beyond Ni bring spin–orbit coupling, except beside some lanthanides. Zero-point motion is omitted. On 37 semiconductors without O or Cu, at measured cells, its mean error was 0.16 eV, and plain HSE06's 0.22. Many oxides' gaps are 0.5 to 1 eV too wide. The DFT code gives the permittivity, the screening and the levels. Our own scripts fit the range, and find the band edges, taking levels between the k-mesh's points from a like hybrid of shorter range."}, "structure": {"cell": {"a": 8.23, "b": 4.06, "c": 9.821}, "sites": [["Bi", "4c", 0.1366, 0.25, 0.132], ["S", "4c", 0.3344, 0.25, 0.4483], ["Br", "4c", 0.0106, 0.25, 0.6742]], "relaxed_in": "r²SCAN+rVV10", "starting_structure": "a calculated one from the Materials Project"}, "values": {"band_gap_by_DD-RSH-CAM_in_eV": 2.34, "excess_of_the_least_direct_gap_over_the_band_gap_by_DD-RSH-CAM_in_eV": 0.07, "electronic_permittivity_by_r²SCAN": 7.51, "inverse_range_of_the_screening_in_Å⁻¹": 1.21}, "notes_on_the_results": {"notes": ["The DFT code calculated the crystal as relaxed in r²SCAN+rVV10, with no atom moved, and made its orbitals self-consistent in the dielectric-dependent hybrid DD-RSH-CAM. Here its share of exact exchange falls from 100% at short range to 13.3% at long range, and the rest is PBE's. The share is half way down when two electrons are 0.39 Å apart.", "The share at long range is the inverse of the electronic permittivity, which by perturbation theory in r²SCAN is 7.51, the mean of the principal values 6.34, 7.23 and 8.97.", "The inverse range, μ = 1.21 Å⁻¹, is fitted to the screening, as calculated at 1366 wavevectors in the random-phase approximation on r²SCAN's bands.", "Band gap in DD-RSH-CAM, with spin–orbit coupling: 2.34 eV, indirect, from a point near k = (0, 0.18, 0) to Γ. At their nearest, the two edges' k-points lie 0.27 Å⁻¹ apart. The least direct gap is 2.40 eV, at Γ. Without the coupling the band gap is 2.89 eV. The change that the coupling makes was found on a coarser k-mesh. Here k is in the reciprocal axes of the conventional cell."]}, "run_times": {"this_calculation": ["r²SCAN DFPT permittivity and Born charges with their ground state (12 atoms, 60 k-points, 160-point k-mesh for the field's response in a reduced basis): 2.0 min on 16 vCPUs (AMD EPYC).", "RPA@r²SCAN dielectric matrix at one q-point with its ground state (12 atoms, 2 k-points, 1,369 empty bands, 150 eV screening cutoff): 24 s on 16 vCPUs (AMD EPYC).", "DD-RSH-CAM single point, 2 runs (12 atoms): 22 s (12 k-points) and 34 s (32 k-points) on 16 vCPUs (AMD EPYC).", "DD-RSH-CAM's screened stand-in single point with band energies, 2 runs (12 atoms): 61 s (12 k-points, bands at 7 k-points) and 74 s (32 k-points, bands at 5 k-points) on 16 vCPUs (AMD EPYC).", "r²SCAN+SOC single point with band energies (12 atoms, 20 k-points, with a search for the band edges over many further k-points): 3.8 min on 16 vCPUs (AMD EPYC).", "DD-RSH-CAM+SOC single point (12 atoms, 12 k-points): 8.6 min on 16 vCPUs (Intel Xeon).", "DD-RSH-CAM's screened stand-in+SOC single point with band energies (12 atoms, 12 k-points, bands at 4 k-points): 7.9 min on 16 vCPUs (AMD EPYC).", "Together these used 6.9 vCPU-hours."]}}